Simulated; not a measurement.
{"formula": "Y5Sb4", "space_group": "P6_3/mcm", "property": "orbital make-up of the electronic states", "method": {"name": "r²SCAN+rVV10, with Löwdin's projections of the states", "program": "our DFT code", "known_error": "In our tests on 61 crystals, our DFT code and VASP agreed within 0.05 eV on a centre and 1 point on a share nine times in ten, but another choice of orbitals often changes a share by 10 to 60% of itself, and typically moves a centre by 0.1 eV, or by 0.3 for an early metal's d and 0.7 for a metal's p."}, "notes": ["Our DFT code projects the states on free atoms' orbitals, made orthogonal by Löwdin's method, and our own script averages over energy, so counts and shares are approximate.", "A shell's centre is the mean energy of the middle 80% of its filled states, over all its element's atoms, and its marks are the means around their 10% and 90% points. Its count includes its share of the bonds, so a formally empty shell has one too.", "Energies are from the Fermi level, and states are counted down to −17 eV. A shell may have gaps between its marks, so its centre is a mean and needn't be a level. Weight in a distant band can pull a mark far out, and the centre too.", "Densities of states are of both spins, and are converged to about 5%, except beside narrow peaks and in dips. Those at the Fermi level are averaged over about 0.1 eV, so beside a steep edge they take in its tail.", "The rest of the states lies in shells that aren't named, such as most elements' outer s, or in no orbital, as between the atoms. Most metals' empty p shells aren't projected on, so their neighbours' counts and shares take in part of that weight.", "The d shell of Y is wide enough to take in part of the neighbours' states, so its weight in the filled states and at the Fermi level can be too high.", "These states are calculated without spin–orbit coupling, which would split Sb 5p."], "caution": "The crystal's structure or ground state is in some doubt; see the notes after the results.", "structure": {"cell": {"a": 9.275, "c": 6.46}, "sites": [["Y", "4d", "1/3", "2/3", 0], ["Y", "6g", 0.2724, 0, 0.25], ["Sb", "2b", 0, 0, 0], ["Sb", "6g", 0.609, 0, 0.25]], "relaxed_in": "r²SCAN+rVV10", "starting_structure": "a calculated one from the Alexandria database"}, "values": {"filled_shells": {"Y 4d": {"electrons_per_atom": 2.2, "centre_eV": -2.31, "lower_mark_eV": null, "upper_mark_eV": -0.3}, "Sb 5s": {"electrons_per_atom": 1.5, "centre_eV": -9.82, "lower_mark_eV": -10.7, "upper_mark_eV": -7.9}, "Sb 5p": {"electrons_per_atom": 3.7, "centre_eV": -3.09, "lower_mark_eV": -4.7, "upper_mark_eV": -1.5}}, "states_at_the_fermi_level_per_eV_per_atom": 0.72, "mean_states_per_eV_per_atom_in_ranges_from_the_fermi_level": {"−1.5 to 0 eV": 0.44, "−0.3 to 0 eV": 0.55, "0 to 0.3 eV": 0.66, "0 to 1.5 eV": 0.58}, "shares_at_the_fermi_level_percent": {"Y 4d": 83, "Sb 5p": 8, "Sb 5s": 1, "the rest": 8}, "states_at_the_fermi_level_per_eV_per_atom_of_its_element": {"Y 4d": 1.08, "Sb 5s": 0.01, "Sb 5p": 0.13}}, "ground_state": {"method": "r²SCAN+rVV10", "program": "our DFT code", "energy_above_hull_meV_per_atom": 117, "magnetic_order": "ferromagnetic", "kind_of_order_is_decided_in_this_method": false}, "notes_on_the_results": {"notes": ["Part of Y 4d lies far down, among the s bands, which pull its lower mark down to −7.2 eV, so that isn't given as a value.", "Within 1.5 eV of the Fermi level the density of states, per eV and atom and averaged over about 0.1 eV, is highest (0.76) at +0.05 eV. Within 1.5 eV of the Fermi level it is lowest (0.18) at −1.00 eV.", "The remaining notes are on the crystal's structure and ground state.", "The magnetic order is undecided, since the lowest states are too close to rank with confidence. DFT often gives a metal weak moments that the real one lacks, so this one's may not be real."]}, "run_times": {"this_property": ["Our DFT code, r²SCAN+rVV10 single point with density of states (18 atoms, 150 k-points, 640-point k-mesh for the density of states, spin-polarised): 2.4 min on 16 vCPUs (Intel Xeon)."]}}